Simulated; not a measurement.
{"material": "amorphous SiO₂/largely crystalline HfO₂ with an oxide layer of Sr, at 10.9×10¹⁴ cations/cm²", "family": "thinner and thicker dipole layers between amorphous silica and largely crystalline hafnia", "design": {"dopant": "Sr", "codopant": null, "share": 50, "cations": 12}, "added_cations_1e14_per_cm2": {"Sr": 10.88}, "method": "Learned potentials made this structure. NEP89 quenched the two films, and PET-MAD relaxed them, and then, with every mass set to 25 u, melted the middle of the stack at 5000 K, held it at 3200 K for 4.5 ps, cooled it to 1400 K in 9 ps and then to 100 K, and relaxed it. r²SCAN at 500 eV (PAW, Γ point, dipole correction) then relaxed it for up to 12 steps, towards 0.12 eV/Å. Atoms tagged 0 stayed where the potentials put them, and those tagged 2 moved as one body. The undoped stacks' and crystalline oxides' values were calculated beforehand in the DFT code, with the same PAW files. A threshold shift is the vacuum step of a blank, which is the same stack with a layer of HfO₂, less this stack's. The blank's layer has as many cations as this one. What HSE06 adds to the blank is taken from a blank with eight. No cell was tested for whether bonds still join the silica to the hafnia.", "check_against_measurements": "At this dose the method failed its check. With La, Al and Y, mean shifts from the blank were 0.37 V off, where predicting no shift gives 0.29, though the three came out in the measured order. From the stack with no layer, which wasn't the check's zero, they were 0.20 V off. The measured values were interpolated or scaled from other doses, and the other elements and quantities are unchecked at this one. Measured with Sr alone, in other stacks: the most negative of five caps of unknown dose (Kirsch et al., Applied Physics Letters, 2008), whose shifts were 0.25 to 0.6 V in size (Sivasubramani et al., VLSI Symposium 2007).", "limits": "There is no silicon channel, gate metal or fixed charge, and the layer was put at the interface by hand. The potentials have no explicit long-range electrostatics. PET-MAD's energies favour large dipoles more than r²SCAN's do, so it probably exaggerates differences between layers. The slab's free faces can set its gap. The melt's height is fixed by an assumed volume for each oxide, which the added thickness mostly repeats.", "note": "This is one small glass. Its step scatters from glass to glass by 0.6 to 1.2 V, depending on the layer, so only the mean of many is a prediction. A state's shares are as the DFT code divides it among the atoms, and another division would give other shares.", "zero_of_the_shifts": "The blank only adds HfO₂ to HfO₂, which should shift nothing, yet its vacuum step lies 0.41 ± 0.05 V from that of the stack with no layer, for an unknown cause. So the zero of these shifts is unsure by about that much, and those from the blank were mostly more negative than the measured ones.", "threshold_shift_of_all_cells_V": {"mean": -1.608, "standard_error": 0.092, "cells": 128, "mean_from_the_stack_with_no_layer": -1.198}, "r2SCAN": {"vacuum_step_hafnia_less_silica_eV": 2.874, "slab_gap_eV": 2.384, "highest_filled_state_shares": {"Si": 0.0, "O": 0.95, "Hf": 0.05, "Sr": 0.0}, "lowest_empty_state_shares": {"Si": 0.3, "O": 0.65, "Hf": 0.0, "Sr": 0.05}, "threshold_shift_V": -3.614, "largest_force_left_eV_per_angstrom": 0.118, "dopants": {"Sr": {"effective_coordination_number": 5.48, "oxygen_bond_angstrom": 2.524, "share_of_its_oxygens_on_Si": 0.61, "share_of_its_oxygens_on_Hf": 0.41}}, "Si_O_Si_bridges": 41, "oxygens_on_one_Si": 14, "O_O_bonds": 0}, "structure_from_the_learned_potentials": {"cell_angstrom": [10.5, 10.5, 31.0], "elements": "Si O O Si Si Si Si O O Si Si O Si O O O O O O Si O O Si O O O O Si O Si O Si O O O O O O Si O O O Si O Si O Si Si O Si O Si Si O O Si O O O O O O O Si O Si O O O O O O O O O O Hf O O O O O O Hf Hf O Hf Hf Hf Hf O Hf O O Hf Hf Hf O O O O O O Hf Hf O O O O O O O Hf O O Hf O O O O O Hf O Hf O O O O O O O Hf O Hf O Hf Hf O O O Hf O Hf Hf Sr Sr Sr Sr Sr Sr O O Sr O O Sr O O O Sr O O Sr O Sr Sr O O", "tags": "111001111100101010001101100110101000101010111000011100101001101101110101111211211211111112111211211121221121112122111221211122121221121121112211111111111111111111111111", "positions_angstrom": [[9.585, 9.4, 13.785], [3.522, 4.747, 10.359], [1.446, 8.793, 11.011], [3.596, 3.694, 6.485], [5.059, 10.08, 8.305], [6.708, 1.663, 11.447], [4.241, 5.259, 11.778], [7.012, 7.149, 9.278], [1.298, 5.483, 13.978], [0.633, 4.619, 12.826], [6.963, 6.134, 8.072], [6.933, 4.547, 8.363], [9.374, 5.538, 10.628], [4.485, 0.013, 5.094], [6.316, 2.794, 10.298], [4.47, 0.942, 7.609], [10.149, 10.356, 9.624], [0.477, 1.61, 7.752], [4.698, 9.013, 7.157], [1.615, 8.083, 6.944], [3.355, 6.512, 12.15], [10.109, 6.149, 9.239], [4.222, 6.594, 6.438], [1.52, 3.36, 12.21], [8.715, 4.122, 10.193], [10.227, 4.294, 7.094], [6.672, 10.283, 8.471], [5.017, 9.422, 11.344], [4.674, 2.544, 15.038], [5.058, 1.201, 6.092], [0.44, 10.19, 14.368], [3.952, 9.093, 5.693], [0.291, 5.548, 11.468], [4.401, 7.62, 5.157], [2.312, 8.982, 5.735], [0.42, 6.954, 6.871], [9.762, 9.647, 12.12], [8.428, 6.353, 7.37], [3.055, 3.578, 9.354], [5.656, 6.439, 7.18], [6.646, 6.703, 13.624], [4.059, 3.789, 8.033], [0.474, 10.018, 11.055], [3.032, 2.211, 10.226], [7.49, 3.402, 9.345], [4.502, 2.638, 5.641], [7.608, 0.792, 7.572], [0.862, 3.185, 7.569], [8.03, 2.126, 8.444], [6.72, 6.73, 12.012], [10.305, 10.349, 17.031], [2.305, 2.043, 11.698], [9.959, 5.845, 7.61], [2.048, 3.235, 6.469], [8.319, 6.474, 11.502], [10.395, 0.1, 8.006], [5.778, 5.587, 11.368], [1.39, 3.783, 8.996], [3.802, 5.15, 5.836], [4.487, 9.449, 9.724], [8.288, 10.202, 14.265], [8.996, 0.065, 7.143], [2.23, 0.301, 16.214], [4.628, 2.581, 13.464], [0.916, 9.347, 7.745], [0.665, 0.559, 15.84], [3.457, 1.682, 12.757], [4.119, 9.339, 12.631], [6.688, 1.162, 6.256], [1.144, 0.912, 11.577], [2.917, 7.122, 7.353], [6.095, 2.182, 12.869], [3.57, 10.444, 21.714], [10.237, 7.929, 19.11], [8.99, 9.825, 21.272], [6.858, 0.306, 25.906], [7.733, 5.237, 17.723], [6.086, 4.161, 18.825], [8.788, 6.083, 24.265], [1.567, 3.431, 21.262], [3.743, 5.033, 17.062], [10.052, 4.043, 23.524], [1.019, 2.13, 19.092], [8.603, 7.694, 20.361], [1.191, 6.891, 19.924], [6.518, 4.113, 21.559], [2.664, 1.486, 20.335], [5.865, 6.061, 21.121], [0.268, 2.399, 22.595], [5.386, 5.883, 24.775], [9.369, 7.553, 22.227], [5.697, 2.375, 22.88], [7.619, 6.049, 19.887], [3.699, 9.474, 24.733], [7.03, 10.354, 20.707], [10.471, 5.949, 23.0], [7.725, 7.661, 23.559], [3.922, 2.428, 21.783], [5.118, 7.283, 19.645], [5.31, 9.817, 19.703], [6.771, 4.884, 25.749], [1.133, 0.783, 21.615], [0.491, 7.584, 24.029], [5.618, 9.925, 24.715], [3.667, 8.71, 20.66], [6.932, 8.154, 21.61], [7.532, 2.749, 23.816], [6.345, 6.18, 23.065], [3.972, 5.145, 20.927], [3.912, 7.713, 22.4], [2.11, 2.546, 23.65], [9.457, 5.853, 16.926], [2.863, 0.618, 23.478], [6.184, 7.954, 24.885], [9.388, 2.851, 21.083], [0.203, 3.785, 19.704], [1.656, 5.063, 18.948], [6.504, 0.338, 23.098], [4.744, 4.17, 23.752], [10.387, 5.639, 20.918], [3.632, 6.614, 25.277], [3.071, 4.13, 22.604], [3.706, 2.586, 18.929], [2.433, 9.009, 17.388], [8.667, 9.34, 24.176], [10.011, 0.874, 23.62], [1.474, 7.786, 16.23], [9.023, 2.47, 25.855], [6.817, 7.02, 17.054], [1.959, 5.709, 23.243], [4.579, 1.36, 24.302], [7.497, 3.072, 20.154], [8.881, 3.735, 18.659], [8.301, 0.999, 24.736], [1.54, 8.209, 21.352], [10.331, 9.374, 22.904], [8.425, 4.126, 24.95], [6.323, 1.688, 21.062], [2.588, 10.298, 19.155], [7.89, 1.162, 19.288], [2.582, 7.742, 24.033], [1.577, 9.673, 23.781], [5.948, 8.609, 18.066], [4.025, 4.501, 18.902], [8.022, 9.06, 10.208], [5.25, 5.065, 15.313], [1.389, 5.34, 16.46], [2.002, 7.953, 13.666], [4.383, 1.197, 17.07], [10.308, 0.124, 19.48], [8.245, 1.39, 11.381], [6.223, 8.254, 11.585], [8.282, 1.606, 16.888], [2.719, 7.729, 18.962], [9.681, 4.074, 13.206], [9.621, 1.784, 13.225], [7.736, 8.95, 19.062], [9.693, 7.878, 14.191], [5.969, 0.234, 11.2], [2.068, 6.802, 10.083], [4.324, 4.143, 12.969], [6.537, 10.154, 16.816], [8.716, 5.684, 14.572], [0.012, 1.995, 15.561], [9.277, 8.226, 16.813], [6.064, 9.215, 14.573], [4.276, 8.864, 16.789], [7.311, 4.191, 16.117]]}, "structure_after_r2SCAN": {"cell_angstrom": [10.5, 10.5, 31.0], "elements": "Si O O Si Si Si Si O O Si Si O Si O O O O O O Si O O Si O O O O Si O Si O Si O O O O O O Si O O O Si O Si O Si Si O Si O Si Si O O Si O O O O O O O Si O Si O O O O O O O O O O Hf O O O O O O Hf Hf O Hf Hf Hf Hf O Hf O O Hf Hf Hf O O O O O O Hf Hf O O O O O O O Hf O O Hf O O O O O Hf O Hf O O O O O O O Hf O Hf O Hf Hf O O O Hf O Hf Hf Sr Sr Sr Sr Sr Sr O O Sr O O Sr O O O Sr O O Sr O Sr Sr O O", "tags": "111001111100101010001101100110101000101010111000011100101001101101110101111211211211111112111211211121221121112122111221211122121221121121112211111111111111111111111111", "positions_angstrom": [[9.646, 9.361, 13.69], [3.539, 4.723, 10.345], [1.547, 8.841, 10.856], [3.596, 3.694, 6.485], [5.059, 10.08, 8.305], [6.721, 1.629, 11.42], [4.295, 5.246, 11.742], [7.0, 7.184, 9.246], [1.323, 5.459, 13.892], [0.676, 4.594, 12.742], [6.963, 6.134, 8.072], [6.933, 4.547, 8.363], [9.419, 5.523, 10.611], [4.485, 0.013, 5.094], [6.326, 2.777, 10.286], [4.47, 0.942, 7.609], [10.16, 10.383, 9.604], [0.477, 1.61, 7.752], [4.698, 9.013, 7.157], [1.615, 8.083, 6.944], [3.438, 6.52, 12.098], [10.13, 6.14, 9.216], [4.222, 6.594, 6.438], [1.594, 3.369, 12.119], [8.742, 4.117, 10.158], [10.227, 4.294, 7.094], [6.672, 10.283, 8.471], [5.018, 9.397, 11.332], [4.712, 2.555, 14.997], [5.058, 1.201, 6.092], [0.5, 10.16, 14.23], [3.952, 9.093, 5.693], [0.356, 5.553, 11.399], [4.401, 7.62, 5.157], [2.312, 8.982, 5.735], [0.42, 6.954, 6.871], [9.831, 9.581, 12.017], [8.428, 6.353, 7.37], [3.058, 3.562, 9.353], [5.656, 6.439, 7.18], [6.705, 6.639, 13.542], [4.059, 3.789, 8.033], [0.536, 10.02, 10.998], [3.051, 2.17, 10.169], [7.497, 3.402, 9.348], [4.502, 2.638, 5.641], [7.608, 0.792, 7.572], [0.862, 3.185, 7.569], [8.03, 2.126, 8.444], [6.752, 6.704, 11.943], [10.35, 10.415, 16.845], [2.349, 2.023, 11.662], [9.959, 5.845, 7.61], [2.048, 3.235, 6.469], [8.352, 6.482, 11.424], [10.395, 0.1, 8.006], [5.823, 5.56, 11.28], [1.39, 3.783, 8.996], [3.802, 5.15, 5.836], [4.488, 9.438, 9.704], [8.326, 10.154, 14.098], [8.996, 0.065, 7.143], [2.35, 0.202, 16.045], [4.672, 2.57, 13.431], [0.916, 9.347, 7.745], [0.802, 0.549, 15.692], [3.514, 1.669, 12.701], [4.106, 9.309, 12.597], [6.688, 1.162, 6.256], [1.164, 0.921, 11.546], [2.917, 7.122, 7.353], [6.148, 2.169, 12.842], [3.764, 10.387, 21.523], [10.481, 7.92, 18.961], [9.204, 9.774, 21.091], [7.074, 0.262, 25.732], [7.925, 5.199, 17.616], [6.272, 4.151, 18.663], [9.003, 6.038, 24.092], [1.773, 3.396, 21.094], [3.904, 5.077, 16.933], [10.268, 3.998, 23.351], [1.224, 2.11, 18.91], [8.83, 7.664, 20.206], [1.405, 6.846, 19.768], [6.752, 4.086, 21.384], [2.873, 1.449, 20.174], [6.093, 6.005, 20.962], [0.484, 2.358, 22.443], [5.601, 5.838, 24.602], [9.585, 7.514, 22.064], [5.906, 2.341, 22.725], [7.852, 6.021, 19.688], [3.914, 9.429, 24.56], [7.235, 10.316, 20.576], [10.68, 5.908, 22.841], [7.94, 7.616, 23.386], [4.122, 2.365, 21.626], [5.339, 7.216, 19.449], [5.527, 9.765, 19.551], [6.986, 4.839, 25.576], [1.339, 0.752, 21.417], [0.706, 7.539, 23.856], [5.834, 9.88, 24.542], [3.891, 8.642, 20.527], [7.154, 8.102, 21.419], [7.747, 2.704, 23.642], [6.572, 6.134, 22.891], [4.194, 5.097, 20.77], [4.177, 7.654, 22.225], [2.325, 2.501, 23.477], [9.643, 5.82, 16.798], [3.078, 0.573, 23.304], [6.399, 7.908, 24.712], [9.6, 2.806, 20.92], [0.41, 3.744, 19.553], [1.882, 5.021, 18.811], [6.719, 0.294, 22.925], [4.959, 4.125, 23.579], [10.585, 5.615, 20.741], [3.847, 6.569, 25.104], [3.278, 4.083, 22.448], [3.896, 2.582, 18.776], [2.664, 8.936, 17.253], [8.882, 9.295, 24.003], [10.226, 0.83, 23.447], [1.609, 7.755, 16.108], [9.238, 2.425, 25.681], [7.027, 6.99, 16.829], [2.174, 5.664, 23.069], [4.794, 1.315, 24.128], [7.722, 3.02, 20.012], [9.08, 3.691, 18.494], [8.516, 0.954, 24.562], [1.798, 8.144, 21.192], [10.539, 9.334, 22.757], [8.64, 4.081, 24.777], [6.531, 1.658, 20.9], [2.818, 10.291, 18.913], [8.104, 1.11, 19.144], [2.797, 7.697, 23.86], [1.792, 9.628, 23.608], [6.154, 8.542, 17.957], [4.209, 4.492, 18.758], [8.034, 9.121, 10.257], [5.44, 5.029, 15.272], [1.547, 5.268, 16.359], [2.048, 7.954, 13.672], [4.519, 1.123, 16.996], [10.502, 0.119, 19.312], [8.251, 1.323, 11.293], [6.226, 8.228, 11.545], [8.389, 1.582, 16.783], [2.944, 7.674, 18.803], [9.7, 4.056, 13.031], [9.629, 1.758, 13.176], [7.952, 8.891, 18.869], [9.769, 7.843, 14.091], [5.964, 0.212, 11.174], [2.127, 6.796, 10.077], [4.386, 4.125, 12.91], [6.662, 10.156, 16.702], [8.814, 5.656, 14.512], [0.251, 2.016, 15.346], [9.467, 8.198, 16.73], [6.142, 9.074, 14.604], [4.481, 8.762, 16.599], [7.505, 4.122, 15.999]]}, "run_times": ["melt and quench of 2 cells with the learned potential PET-MAD, 64 runs (168 atoms): 3,206 to 5,577 s each on 4 vCPUs (AMD EPYC, Intel Xeon).", "r²SCAN relaxation, 128 runs (168 atoms): 98 to 1,326 s each on 16 vCPUs (AMD EPYC, Intel Xeon).", "HSE06 single point, 4 runs (168 atoms): 426 to 1,154 s each on 16 vCPUs (AMD EPYC, Intel Xeon)."]}